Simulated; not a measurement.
{"formula": "GaAlN2", "space_group": "Pmc2_1", "property": "point defect", "of": {"defect": "Ga on Al's site"}, "method": {"name": "DD-RSH-CAM supercell at one k-point, with the atoms held where r²SCAN left them after a search in PBEsol, and corrected for its size", "program": "VASP 6.6.1, with our DFT code for the band gap and the permittivities, and pydefect 0.10.1 for the correction", "known_error": "This sort of defect wasn't checked systematically, but donors' levels deeper than 0.1 eV were 0.4 eV from measured ones on average, and anion vacancies' 0.2 eV."}, "notes": ["Charges from +2 to −2 were calculated, in a supercell of 64 atoms whose images lie 9.8 Å apart. There, at one mean-value k-point, away from Γ, VASP relaxed twelve defect structures with PBEsol, and then, with r²SCAN, the best at each charge that the defect held. A relaxation stops, often at its first step in the second functional, once it is predicted to gain under 4 meV more in the first or 8 meV in the second, and that gain is counted. One that runs out of steps may have up to 50 meV left. The size correction (after Kumagai and Oba) uses a static permittivity of 8.6 to 9.7 by axis.", "An electron that might trap itself beside it wasn't sought. Only the nearest neighbours are listed, so longer bonds may be left out.", "The remaining notes are on the crystal's structure and ground state.", "The gap in r²SCAN is typically 20 to 30% too narrow, by our tests."], "structure": {"cell": {"a": 3.145, "b": 5.438, "c": 5.093}, "sites": [["Ga", "2a", 0, 0.1683, 0], ["Al", "2b", 0.5, 0.3342, 0.4995], ["N", "2a", 0, 0.1734, 0.385], ["N", "2b", 0.5, 0.3404, 0.8712]], "relaxed_in": "r²SCAN", "starting_structure": "an ordered model of a disordered alloy, made by putting other elements into a structure from the Materials Project or the Crystallography Open Database and relaxing it with the learned potential PET-OMat"}, "values": {"host_band_gap_eV": 5.02, "stable_charges": [0], "transition_levels": []}, "ground_state": {"method": "r²SCAN", "program": "our DFT code", "energy_above_hull_meV_per_atom": 3, "magnetic_order": "none"}, "notes_on_the_results": {"notes": ["VASP then ran DD-RSH-CAM on one of the defect's structures and on the perfect cell, with the atoms held. Those are the states that were stable in r²SCAN or might become so, and the hybrid hasn't tested any other charge. The valence-band top is the perfect cell's highest level, moved by r²SCAN's step from its k-point to the true top, and the gap of 5.0 eV is DD-RSH-CAM's by our DFT code. DD-RSH-CAM's share of exact exchange falls from 100% at short range to 21% at long range, which is the inverse of the crystal's electronic permittivity, and is half way between at 0.3 Å.", "The defect is neutral at every Fermi level, with no level found in the gap. No positive state was found to be stable in the gap. No negative state was found to be stable in the gap.", "Counting from the valence-band top, the study from r²SCAN's energies, in HSE06's gap of 4.4 eV, has no level in the gap.", "At a charge of 0, it has 4 N at 1.95 Å, where Al had 4 N at 1.89 Å."]}, "run_times": {"this_property": ["Our DFT code, r²SCAN DFPT permittivity and Born charges with their ground state (8 atoms, 108 k-points, further k-points of its own for the field's response): 13 s on 4 vCPUs (AMD EPYC).", "Our DFT code, RPA@r²SCAN dielectric matrix at one q-point with its ground state (8 atoms, 8 k-points, 782 empty bands, 150 eV screening cutoff): 16 s on 4 vCPUs (AMD EPYC).", "Our DFT code, DD-RSH-CAM single point (8 atoms, 72 k-points): 16 s on 16 vCPUs (AMD EPYC).", "Our DFT code, r²SCAN single point (8 atoms, 108 k-points): 5 s on 4 vCPUs (AMD EPYC).", "Our DFT code, HSE06 single point (8 atoms, 72 k-points): 9 s on 16 vCPUs (AMD EPYC).", "Our DFT code, r²SCAN single point with band energies (8 atoms, 250 k-points, bands at 4 k-points): 7 s on 4 vCPUs (AMD EPYC).", "Our DFT code, r²SCAN DFPT Γ-point phonons, permittivity and Born charges with their ground state (8 atoms, 108 k-points, further k-points of its own for the field's response): 10 s on 16 vCPUs (AMD EPYC).", "pydefect, finite-size charge corrections, 12 runs: 2 to 3 s each on 4 vCPUs (AMD EPYC), summing to 28 s.", "Its runs, timed or not, include those on the perfect crystal, and the semilocal search for the defect's structures."]}}